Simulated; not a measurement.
{"series": "on α-cristobalite SiO₂(101) with 4.9 single silanols per nm²: Si(OEt)₄ binds at O–H and loses OEt as EtOH, with or without a helper, whose own adsorption counts in energies from the gas", "what_changes": "the helping molecule", "about": "These values are gathered from the members' own records, and the series may have further members that aren't given here. A pair of members is compared in the methods that have both. The methods disagree on it if two put it in opposite orders, each by more than any stated margin, and it's otherwise too close to tell if one is within that margin. Signs are counted likewise. A percentage is null where the mean size is within the margin. Agreement between methods doesn't show that they're right.", "quantities": [{"quantity": "the barrier from the lowest earlier minimum on the surface to the saddle, in eV", "methods_and_checks": ["Plane-wave PAW DFT on slabs in VASP 6.6.1, with no zero-point terms. A learned potential proposed the structures, r²SCAN+rVV10 converged them, and any other method is a single point on those. This sort of step missed our check against measurements. Against 4 measured apparent activation energies, of silanes with silica's OH and of water with Al–CH₃, with zero-point terms added, r²SCAN+rVV10 was off by 0.27 eV on average (31% of their mean size), and too low in 2. On the same structures the error was 0.26 eV (30%) in HSE06-D3(BJ), 0.28 eV (33%) in rev-vdW-DF2, 0.48 eV (56%) in RPBE. Of 5 differences over 0.3 eV between those cases, r²SCAN+rVV10 had the right sign in 3, and was off by 0.45 eV (55%) on average. One reference was measured in supercritical CO₂, and one is our slope through two measured rates. No barrier of a metal precursor, or on a nitride, was checked. As a rough test of energies, one molecule's ligand exchanges in r²SCAN+rVV10 released this share of a whole cycle's measured heat, which includes the film's condensation: 72% for Al₂O₃. These checks, and any counts of repeated searches, are from calculations in our DFT code, another code. On our DFT code's structures for 81 cases, VASP's barriers and energies differed from that code's by a mean 0.016 eV in r²SCAN+rVV10 (1.4% of their mean size), by 0.009 eV or less in HSE06-D3(BJ) and RPBE (under 1%), and by 0.031 eV in rev-vdW-DF2 (3%). In the 38 quickest of 64 cases that were repeated whole, r²SCAN+rVV10's values differed by a median 0.013 eV (1%). But three of those searches ended with another path or site, and had values up to fourfold, or 1.5 eV, apart. RPBE has no dispersion term, so can put a state that dispersion binds, as it does a large adsorbed molecule, far too high. The methods' agreement is therefore also counted without it. A value “on a cluster” is a hybrid's on the slab, corrected to the named method on a cluster that is cut from it, and so isn't independent of that hybrid's."], "members": [{"member": "one H₂O from the gas, which passes the proton on", "note": "Its own record lists a doubt.", "r²SCAN+rVV10": 1.3, "HSE06-D3(BJ)": 1.4, "rev-vdW-DF2": 1.24, "RPBE": 1.49, "ωB97M-V on a cluster": 1.41}, {"member": "one MeNH₂ from the gas, which passes the proton on", "r²SCAN+rVV10": 0.65, "HSE06-D3(BJ)": 0.78, "rev-vdW-DF2": 0.65, "RPBE": 1.1, "ωB97M-V on a cluster": 0.75}, {"member": "one NH₃ from the gas, which passes the proton on", "note": "Its own record lists a doubt. Its saddle is very loose, or another motion's.", "r²SCAN+rVV10": 0.61, "HSE06-D3(BJ)": 0.74, "rev-vdW-DF2": 0.59, "RPBE": 1.04}], "agreement": {"margin": 0.03, "all methods but RPBE and ωB97M-V on a cluster": {"on_each_member's_sign": {"agree": 3, "disagree": 0}, "on_each_pair's_order": {"agree": 3, "disagree": 0}}, "all methods": {"on_each_member's_sign": {"agree": 3, "disagree": 0}, "on_each_pair's_order": {"agree": 3, "disagree": 0}}, "HSE06-D3(BJ) against r²SCAN+rVV10": {"on_each_member's_sign": {"agree": 3, "disagree": 0}, "on_each_pair's_order": {"agree": 3, "disagree": 0}, "mean_difference": 0.12, "mean_absolute_difference_as_percent_of_the_mean_size": 14.1, "mean_absolute_difference_in_changes_between_members_as_percent_of_their_mean_size": 4.3}, "rev-vdW-DF2 against r²SCAN+rVV10": {"on_each_member's_sign": {"agree": 3, "disagree": 0}, "on_each_pair's_order": {"agree": 3, "disagree": 0}, "mean_difference": -0.0267, "mean_absolute_difference_as_percent_of_the_mean_size": 3.1, "mean_absolute_difference_in_changes_between_members_as_percent_of_their_mean_size": 8.7}, "RPBE against r²SCAN+rVV10": {"on_each_member's_sign": {"agree": 3, "disagree": 0}, "on_each_pair's_order": {"agree": 3, "disagree": 0}, "mean_difference": 0.357, "mean_absolute_difference_as_percent_of_the_mean_size": 41.8, "mean_absolute_difference_in_changes_between_members_as_percent_of_their_mean_size": 37.7}, "ωB97M-V on a cluster against r²SCAN+rVV10": {"on_each_member's_sign": {"agree": 2, "disagree": 0}, "on_each_pair's_order": {"agree": 1, "disagree": 0}, "mean_difference": 0.105, "mean_absolute_difference_as_percent_of_the_mean_size": 10.8, "mean_absolute_difference_in_changes_between_members_as_percent_of_their_mean_size": 1.5}}}, {"quantity": "the largest rise on the whole way from the reactants to the products, any desorption included, in eV", "methods_and_checks": ["Plane-wave PAW DFT on slabs in VASP 6.6.1, with no zero-point terms. A learned potential proposed the structures, r²SCAN+rVV10 converged them, and any other method is a single point on those. This sort of step missed our check against measurements. Against 4 measured apparent activation energies, of silanes with silica's OH and of water with Al–CH₃, with zero-point terms added, r²SCAN+rVV10 was off by 0.27 eV on average (31% of their mean size), and too low in 2. On the same structures the error was 0.26 eV (30%) in HSE06-D3(BJ), 0.28 eV (33%) in rev-vdW-DF2, 0.48 eV (56%) in RPBE. Of 5 differences over 0.3 eV between those cases, r²SCAN+rVV10 had the right sign in 3, and was off by 0.45 eV (55%) on average. One reference was measured in supercritical CO₂, and one is our slope through two measured rates. No barrier of a metal precursor, or on a nitride, was checked. As a rough test of energies, one molecule's ligand exchanges in r²SCAN+rVV10 released this share of a whole cycle's measured heat, which includes the film's condensation: 72% for Al₂O₃. These checks, and any counts of repeated searches, are from calculations in our DFT code, another code. On our DFT code's structures for 81 cases, VASP's barriers and energies differed from that code's by a mean 0.016 eV in r²SCAN+rVV10 (1.4% of their mean size), by 0.009 eV or less in HSE06-D3(BJ) and RPBE (under 1%), and by 0.031 eV in rev-vdW-DF2 (3%). In the 38 quickest of 64 cases that were repeated whole, r²SCAN+rVV10's values differed by a median 0.013 eV (1%). But three of those searches ended with another path or site, and had values up to fourfold, or 1.5 eV, apart. RPBE has no dispersion term, so can put a state that dispersion binds, as it does a large adsorbed molecule, far too high. The methods' agreement is therefore also counted without it. A value “on a cluster” is a hybrid's on the slab, corrected to the named method on a cluster that is cut from it, and so isn't independent of that hybrid's."], "members": [{"member": "one H₂O from the gas, which passes the proton on", "note": "Its own record lists a doubt.", "r²SCAN+rVV10": 1.3, "HSE06-D3(BJ)": 1.4, "rev-vdW-DF2": 1.24, "RPBE": 1.49, "ωB97M-V on a cluster": 1.41}, {"member": "one MeNH₂ from the gas, which passes the proton on", "r²SCAN+rVV10": 1.72, "HSE06-D3(BJ)": 1.61, "rev-vdW-DF2": 1.65, "RPBE": 1.1, "ωB97M-V on a cluster": 1.57}, {"member": "one NH₃ from the gas, which passes the proton on", "note": "Its own record lists a doubt.", "r²SCAN+rVV10": 1.2, "HSE06-D3(BJ)": 1.09, "rev-vdW-DF2": 1.07, "RPBE": 1.04, "ωB97M-V on a cluster": 1.08}], "agreement": {"margin": 0.03, "all methods but RPBE and ωB97M-V on a cluster": {"on_each_member's_sign": {"agree": 3, "disagree": 0}, "on_each_pair's_order": {"agree": 3, "disagree": 0}}, "all methods": {"on_each_member's_sign": {"agree": 3, "disagree": 0}, "on_each_pair's_order": {"agree": 2, "disagree": 1}}, "HSE06-D3(BJ) against r²SCAN+rVV10": {"on_each_member's_sign": {"agree": 3, "disagree": 0}, "on_each_pair's_order": {"agree": 3, "disagree": 0}, "mean_difference": -0.04, "mean_absolute_difference_as_percent_of_the_mean_size": 7.6, "mean_absolute_difference_in_changes_between_members_as_percent_of_their_mean_size": 40.4}, "rev-vdW-DF2 against r²SCAN+rVV10": {"on_each_member's_sign": {"agree": 3, "disagree": 0}, "on_each_pair's_order": {"agree": 3, "disagree": 0}, "mean_difference": -0.0867, "mean_absolute_difference_as_percent_of_the_mean_size": 6.2, "mean_absolute_difference_in_changes_between_members_as_percent_of_their_mean_size": 13.5}, "RPBE against r²SCAN+rVV10": {"on_each_member's_sign": {"agree": 3, "disagree": 0}, "on_each_pair's_order": {"agree": 2, "disagree": 1}, "mean_difference": -0.197, "mean_absolute_difference_as_percent_of_the_mean_size": 23.0, "mean_absolute_difference_in_changes_between_members_as_percent_of_their_mean_size": 155.8}, "ωB97M-V on a cluster against r²SCAN+rVV10": {"on_each_member's_sign": {"agree": 3, "disagree": 0}, "on_each_pair's_order": {"agree": 3, "disagree": 0}, "mean_difference": -0.0533, "mean_absolute_difference_as_percent_of_the_mean_size": 9.0, "mean_absolute_difference_in_changes_between_members_as_percent_of_their_mean_size": 50.0}}}, {"quantity": "the saddle's energy from the gas, in eV", "methods_and_checks": ["Plane-wave PAW DFT on slabs in VASP 6.6.1, with no zero-point terms. A learned potential proposed the structures, r²SCAN+rVV10 converged them, and any other method is a single point on those. This sort of step missed our check against measurements. Against 4 measured apparent activation energies, of silanes with silica's OH and of water with Al–CH₃, with zero-point terms added, r²SCAN+rVV10 was off by 0.27 eV on average (31% of their mean size), and too low in 2. On the same structures the error was 0.26 eV (30%) in HSE06-D3(BJ), 0.28 eV (33%) in rev-vdW-DF2, 0.48 eV (56%) in RPBE. Of 5 differences over 0.3 eV between those cases, r²SCAN+rVV10 had the right sign in 3, and was off by 0.45 eV (55%) on average. One reference was measured in supercritical CO₂, and one is our slope through two measured rates. No barrier of a metal precursor, or on a nitride, was checked. As a rough test of energies, one molecule's ligand exchanges in r²SCAN+rVV10 released this share of a whole cycle's measured heat, which includes the film's condensation: 72% for Al₂O₃. These checks, and any counts of repeated searches, are from calculations in our DFT code, another code. On our DFT code's structures for 81 cases, VASP's barriers and energies differed from that code's by a mean 0.016 eV in r²SCAN+rVV10 (1.4% of their mean size), by 0.009 eV or less in HSE06-D3(BJ) and RPBE (under 1%), and by 0.031 eV in rev-vdW-DF2 (3%). In the 38 quickest of 64 cases that were repeated whole, r²SCAN+rVV10's values differed by a median 0.013 eV (1%). But three of those searches ended with another path or site, and had values up to fourfold, or 1.5 eV, apart. RPBE has no dispersion term, so can put a state that dispersion binds, as it does a large adsorbed molecule, far too high. The methods' agreement is therefore also counted without it. A value “on a cluster” is a hybrid's on the slab, corrected to the named method on a cluster that is cut from it, and so isn't independent of that hybrid's."], "members": [{"member": "one H₂O from the gas, which passes the proton on", "note": "Its own record lists a doubt.", "r²SCAN+rVV10": -0.85, "HSE06-D3(BJ)": -0.7, "rev-vdW-DF2": -0.72, "RPBE": 1.29, "ωB97M-V on a cluster": -0.65}, {"member": "one MeNH₂ from the gas, which passes the proton on", "r²SCAN+rVV10": -1.5, "HSE06-D3(BJ)": -1.38, "rev-vdW-DF2": -1.37, "RPBE": 0.83, "ωB97M-V on a cluster": -1.39}, {"member": "one NH₃ from the gas, which passes the proton on", "note": "Its own record lists a doubt. Its saddle is very loose, or another motion's.", "r²SCAN+rVV10": -1.32, "HSE06-D3(BJ)": -1.22, "rev-vdW-DF2": -1.23, "RPBE": 0.84, "ωB97M-V on a cluster": -1.15}], "agreement": {"margin": 0.03, "all methods but RPBE and ωB97M-V on a cluster": {"on_each_member's_sign": {"agree": 3, "disagree": 0}, "on_each_pair's_order": {"agree": 3, "disagree": 0}}, "all methods": {"on_each_member's_sign": {"agree": 0, "disagree": 3}, "on_each_pair's_order": {"agree": 2, "disagree": 0, "too_close_to_tell": 1}}, "HSE06-D3(BJ) against r²SCAN+rVV10": {"on_each_member's_sign": {"agree": 3, "disagree": 0}, "on_each_pair's_order": {"agree": 3, "disagree": 0}, "mean_difference": 0.123, "mean_absolute_difference_as_percent_of_the_mean_size": 10.1, "mean_absolute_difference_in_changes_between_members_as_percent_of_their_mean_size": 7.7}, "rev-vdW-DF2 against r²SCAN+rVV10": {"on_each_member's_sign": {"agree": 3, "disagree": 0}, "on_each_pair's_order": {"agree": 3, "disagree": 0}, "mean_difference": 0.117, "mean_absolute_difference_as_percent_of_the_mean_size": 9.5, "mean_absolute_difference_in_changes_between_members_as_percent_of_their_mean_size": 6.2}, "RPBE against r²SCAN+rVV10": {"on_each_member's_sign": {"agree": 0, "disagree": 3}, "on_each_pair's_order": {"agree": 2, "disagree": 0, "too_close_to_tell": 1}, "mean_difference": 2.21, "mean_absolute_difference_as_percent_of_the_mean_size": 180.7, "mean_absolute_difference_in_changes_between_members_as_percent_of_their_mean_size": 29.2}, "ωB97M-V on a cluster against r²SCAN+rVV10": {"on_each_member's_sign": {"agree": 3, "disagree": 0}, "on_each_pair's_order": {"agree": 3, "disagree": 0}, "mean_difference": 0.16, "mean_absolute_difference_as_percent_of_the_mean_size": 13.1, "mean_absolute_difference_in_changes_between_members_as_percent_of_their_mean_size": 13.8}}}, {"quantity": "the adsorption energy, in eV", "methods_and_checks": ["Plane-wave PAW DFT on slabs in VASP 6.6.1, with no zero-point terms. A learned potential proposed the structures, r²SCAN+rVV10 converged them, and any other method is a single point on those. This sort of step missed our check against measurements. Against 4 measured apparent activation energies, of silanes with silica's OH and of water with Al–CH₃, with zero-point terms added, r²SCAN+rVV10 was off by 0.27 eV on average (31% of their mean size), and too low in 2. On the same structures the error was 0.26 eV (30%) in HSE06-D3(BJ), 0.28 eV (33%) in rev-vdW-DF2, 0.48 eV (56%) in RPBE. Of 5 differences over 0.3 eV between those cases, r²SCAN+rVV10 had the right sign in 3, and was off by 0.45 eV (55%) on average. One reference was measured in supercritical CO₂, and one is our slope through two measured rates. No barrier of a metal precursor, or on a nitride, was checked. As a rough test of energies, one molecule's ligand exchanges in r²SCAN+rVV10 released this share of a whole cycle's measured heat, which includes the film's condensation: 72% for Al₂O₃. These checks, and any counts of repeated searches, are from calculations in our DFT code, another code. On our DFT code's structures for 81 cases, VASP's barriers and energies differed from that code's by a mean 0.016 eV in r²SCAN+rVV10 (1.4% of their mean size), by 0.009 eV or less in HSE06-D3(BJ) and RPBE (under 1%), and by 0.031 eV in rev-vdW-DF2 (3%). In the 38 quickest of 64 cases that were repeated whole, r²SCAN+rVV10's values differed by a median 0.013 eV (1%). But three of those searches ended with another path or site, and had values up to fourfold, or 1.5 eV, apart. RPBE has no dispersion term, so can put a state that dispersion binds, as it does a large adsorbed molecule, far too high. The methods' agreement is therefore also counted without it. A value “on a cluster” is a hybrid's on the slab, corrected to the named method on a cluster that is cut from it, and so isn't independent of that hybrid's."], "members": [{"member": "one H₂O from the gas, which passes the proton on", "note": "Its own record lists a doubt.", "r²SCAN+rVV10": -2.15, "HSE06-D3(BJ)": -2.11, "rev-vdW-DF2": -1.96, "RPBE": -0.2, "ωB97M-V on a cluster": -2.06}, {"member": "one MeNH₂ from the gas, which passes the proton on", "r²SCAN+rVV10": -2.14, "HSE06-D3(BJ)": -2.17, "rev-vdW-DF2": -2.02, "RPBE": -0.27, "ωB97M-V on a cluster": -2.14}, {"member": "one NH₃ from the gas, which passes the proton on", "note": "Its own record lists a doubt.", "r²SCAN+rVV10": -1.93, "HSE06-D3(BJ)": -1.95, "rev-vdW-DF2": -1.82, "RPBE": -0.2}], "agreement": {"margin": 0.03, "all methods but RPBE and ωB97M-V on a cluster": {"on_each_member's_sign": {"agree": 3, "disagree": 0}, "on_each_pair's_order": {"agree": 2, "disagree": 0, "too_close_to_tell": 1}}, "all methods": {"on_each_member's_sign": {"agree": 3, "disagree": 0}, "on_each_pair's_order": {"agree": 1, "disagree": 0, "too_close_to_tell": 2}}, "HSE06-D3(BJ) against r²SCAN+rVV10": {"on_each_member's_sign": {"agree": 3, "disagree": 0}, "on_each_pair's_order": {"agree": 2, "disagree": 0, "too_close_to_tell": 1}, "mean_difference": -0.00333, "mean_absolute_difference_as_percent_of_the_mean_size": 1.4, "mean_absolute_difference_in_changes_between_members_as_percent_of_their_mean_size": 31.8}, "rev-vdW-DF2 against r²SCAN+rVV10": {"on_each_member's_sign": {"agree": 3, "disagree": 0}, "on_each_pair's_order": {"agree": 2, "disagree": 0, "too_close_to_tell": 1}, "mean_difference": 0.14, "mean_absolute_difference_as_percent_of_the_mean_size": 6.8, "mean_absolute_difference_in_changes_between_members_as_percent_of_their_mean_size": 36.4}, "RPBE against r²SCAN+rVV10": {"on_each_member's_sign": {"agree": 3, "disagree": 0}, "on_each_pair's_order": {"agree": 1, "disagree": 0, "too_close_to_tell": 2}, "mean_difference": 1.85, "mean_absolute_difference_as_percent_of_the_mean_size": 89.2, "mean_absolute_difference_in_changes_between_members_as_percent_of_their_mean_size": 100.0}, "ωB97M-V on a cluster against r²SCAN+rVV10": {"on_each_member's_sign": {"agree": 2, "disagree": 0}, "on_each_pair's_order": {"agree": 0, "disagree": 0, "too_close_to_tell": 1}, "mean_difference": 0.045, "mean_absolute_difference_as_percent_of_the_mean_size": 2.1, "mean_absolute_difference_in_changes_between_members_as_percent_of_their_mean_size": null}}}, {"quantity": "the reaction energy, in eV", "methods_and_checks": ["Plane-wave PAW DFT on slabs in VASP 6.6.1, with no zero-point terms. A learned potential proposed the structures, r²SCAN+rVV10 converged them, and any other method is a single point on those. This sort of step missed our check against measurements. Against 4 measured apparent activation energies, of silanes with silica's OH and of water with Al–CH₃, with zero-point terms added, r²SCAN+rVV10 was off by 0.27 eV on average (31% of their mean size), and too low in 2. On the same structures the error was 0.26 eV (30%) in HSE06-D3(BJ), 0.28 eV (33%) in rev-vdW-DF2, 0.48 eV (56%) in RPBE. Of 5 differences over 0.3 eV between those cases, r²SCAN+rVV10 had the right sign in 3, and was off by 0.45 eV (55%) on average. One reference was measured in supercritical CO₂, and one is our slope through two measured rates. No barrier of a metal precursor, or on a nitride, was checked. As a rough test of energies, one molecule's ligand exchanges in r²SCAN+rVV10 released this share of a whole cycle's measured heat, which includes the film's condensation: 72% for Al₂O₃. These checks, and any counts of repeated searches, are from calculations in our DFT code, another code. On our DFT code's structures for 81 cases, VASP's barriers and energies differed from that code's by a mean 0.016 eV in r²SCAN+rVV10 (1.4% of their mean size), by 0.009 eV or less in HSE06-D3(BJ) and RPBE (under 1%), and by 0.031 eV in rev-vdW-DF2 (3%). In the 38 quickest of 64 cases that were repeated whole, r²SCAN+rVV10's values differed by a median 0.013 eV (1%). But three of those searches ended with another path or site, and had values up to fourfold, or 1.5 eV, apart. RPBE has no dispersion term, so can put a state that dispersion binds, as it does a large adsorbed molecule, far too high. The methods' agreement is therefore also counted without it. A value “on a cluster” is a hybrid's on the slab, corrected to the named method on a cluster that is cut from it, and so isn't independent of that hybrid's."], "members": [{"member": "one H₂O from the gas, which passes the proton on", "note": "Its own record lists a doubt. In RPBE another of its products lies lower.", "r²SCAN+rVV10": -1.07, "HSE06-D3(BJ)": -1.17, "rev-vdW-DF2": -0.97, "RPBE": -0.07}, {"member": "one MeNH₂ from the gas, which passes the proton on", "r²SCAN+rVV10": -1.08, "HSE06-D3(BJ)": -1.19, "rev-vdW-DF2": -1.0, "RPBE": -0.15}, {"member": "one NH₃ from the gas, which passes the proton on", "note": "Its own record lists a doubt. In RPBE another of its products lies lower.", "r²SCAN+rVV10": -1.08, "HSE06-D3(BJ)": -1.19, "rev-vdW-DF2": -1.0, "RPBE": -0.16}], "agreement": {"margin": 0.03, "all methods but RPBE": {"on_each_member's_sign": {"agree": 3, "disagree": 0}, "on_each_pair's_order": {"agree": 0, "disagree": 0, "too_close_to_tell": 3}}, "all methods": {"on_each_member's_sign": {"agree": 3, "disagree": 0}, "on_each_pair's_order": {"agree": 0, "disagree": 0, "too_close_to_tell": 3}}, "HSE06-D3(BJ) against r²SCAN+rVV10": {"on_each_member's_sign": {"agree": 3, "disagree": 0}, "on_each_pair's_order": {"agree": 0, "disagree": 0, "too_close_to_tell": 3}, "mean_difference": -0.107, "mean_absolute_difference_as_percent_of_the_mean_size": 9.9, "mean_absolute_difference_in_changes_between_members_as_percent_of_their_mean_size": null}, "rev-vdW-DF2 against r²SCAN+rVV10": {"on_each_member's_sign": {"agree": 3, "disagree": 0}, "on_each_pair's_order": {"agree": 0, "disagree": 0, "too_close_to_tell": 3}, "mean_difference": 0.0867, "mean_absolute_difference_as_percent_of_the_mean_size": 8.0, "mean_absolute_difference_in_changes_between_members_as_percent_of_their_mean_size": null}, "RPBE against r²SCAN+rVV10": {"on_each_member's_sign": {"agree": 3, "disagree": 0}, "on_each_pair's_order": {"agree": 0, "disagree": 0, "too_close_to_tell": 3}, "mean_difference": 0.95, "mean_absolute_difference_as_percent_of_the_mean_size": 88.2, "mean_absolute_difference_in_changes_between_members_as_percent_of_their_mean_size": null}}}]}